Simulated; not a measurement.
{"step": "CHCHO* → C2H2* + O*", "face": "Ni(111)", "about": "Part of a network of reactions for the thermal atomic layer deposition of Ni on itself. The slab was cut from the crystal at rev-vdW-DF2's lattice (a = 3.497 Å), and is 6.1 Å thick, with its lowest 50% of atoms held. It's a magnet in rev-vdW-DF2, with up to 0.7 μB on an atom, and the learned potentials that proposed its structures take no spin. In rev-vdW-DF2's tests of this slab with Cl, CO and an adatom, a finer k-mesh than the energies' moved an energy of adsorption by up to 0.01 eV (0.8%), a wider cell (where the site was the same) by 0.007 eV (0.4%), and more held layers by 0.01 eV (0.6%), where the percentages are of those energies' mean size. r²SCAN+rVV10 makes the clean slab a stronger magnet than rev-vdW-DF2 does (0.81 μB an atom against 0.65), and can stand apart on it: counted from CH₄ and H₂, it puts a C atom 0.48 eV higher, against at most 0.13 on the pure metals without spin.", "method": "Plane-wave PAW DFT in our DFT code. rev-vdW-DF2 made the structures and vibrations, from starts that learned potentials proposed, and r²SCAN+rVV10, optB88-vdW and RPBE are single points on those structures. optB88-vdW is close kin to rev-vdW-DF2, so their agreement shows little, and RPBE has no dispersion, so it binds large fragments too weakly. A star marks what is adsorbed. Each fragment is alone in its cell on a clean face, where a film that grows is crowded and rough. Energies are electronic, with no zero-point energy unless they say so. The slab is Ni64, with its lowest 32 atoms held, in a cell of 0.85 nm² by 22.5 Å, with a dipole correction. Its k-mesh is 2×2 shifted for structures and 3×3 shifted for energies, which are extrapolated from a Gaussian smearing of 0.2 eV. Each energy had a search for lower electronic states. rev-vdW-DF2's also tested for a magnet, and the other methods have spin only where it found one. Wavenumbers are with the slab held still, so by the reduced mass the stretch of a bond to one of its atoms is too low, by up to about half where that atom is much the lighter. Reactants and products are each at their lowest found, and apart, from runs that aren't among those timed here. Atoms count as bonded within 1.22 times the sum of their covalent radii plus 0.1 Å, and hollows of different stacking aren't told apart.", "search": "The learned potential PET-MAD began 18 scans and 40 guesses with the bonds half made, and refined the lowest, which it also tried at 24 other places. Another learned potential climbed from 32 copies of the lowest tops. DFT tried 3 of the lowest paths, and a lower one may exist. Moves between sites and conformers are taken to be faster than the step. One calculator jumped between all these structures, which is the likely cause of any warning on its trajectory's energy.", "known_errors": ["Against 15 barriers of small molecules on Ru, Rh, Ir and NiAl, derived from measurements (three are those of functionals that match molecular beams, one of them RPBE), the mean absolute error was 0.41 eV (46% of the mean size) in rev-vdW-DF2, 0.50 (55%) in r²SCAN+rVV10, 0.35 (39%) in optB88-vdW and 0.16 (18%) in RPBE. On average rev-vdW-DF2 put the 7 from the gas 0.56 eV (77%) too low, the 5 splittings on the surface 0.29 eV (31%) too low and the 3 recombinations 0.28 eV (22%) too high. In rev-vdW-DF2, 29 differences between them of over 0.2 eV (0.87 on average) were 58% off, and 86% had the right sign. So rev-vdW-DF2 missed our pass mark (0.2 eV and 25%, with differences under 50% off and 85% right in sign). RPBE met it. Trends between faces are barely tested. No measured case had a halogen, a precursor or a large ligand, or was on Mo or a silicide.", "A random 162 steps were searched again on PET-MAD alone, about three times as hard and from another seed. In rev-vdW-DF2 its top was over 0.1 eV lower (about 14% of a typical barrier) in 24, and that much higher in 11. Only 10 of the lower ones were converged saddles that lead to the products, and those were at most 0.5 eV lower.", "As a test of the program alone, VASP made r²SCAN+rVV10 single points on the same structures for 1099 steps of smaller fragments without spin. Its barriers differed from our DFT code's by a mean 0.004 eV (0.6% of their mean size), and by at most 0.03."], "outcome": "The top is a saddle that was converged on DFT's forces, with a negative curvature along its mode. DFT relaxations from its two sides gave the structures before and after it. Those could stop at 0.05 eV/Å, so either may be a shelf and no true minimum.", "top_above_the_reactants_eV": {"rev-vdW-DF2": 0.95, "r²SCAN+rVV10": 0.97, "optB88-vdW": 1.03, "RPBE": 1.21, "range": "0.26 eV, 25% of their mean size (0.08 eV without RPBE)"}, "reaction_energy_eV": {"rev-vdW-DF2": -0.75, "r²SCAN+rVV10": -0.72, "optB88-vdW": -0.66, "RPBE": -0.51, "range": "0.24 eV, 36% of their mean size (0.09 eV without RPBE)", "signs": "agree"}, "rates": {"about": "By transition-state theory, at kT/h over the highest in free energy of the top and the two sides, with no tunnelling, diffusion or count of equivalent paths. Where two fragments meet, a constant is per site, and is to be multiplied by both coverages. The adsorbate's atoms vibrate harmonically on a rigid slab, with imaginary modes and those under 50 cm⁻¹ raised to that, which understates the entropy of what is loosely bound.", "°C": [200, 300, 400], "forward": {"rev-vdW-DF2_zero_point_change_to_the_top_eV": -0.07, "rev-vdW-DF2_prefactor_over_the_top_at_300_°C_per_s": "2.2e+12", "log10_rate_constant_per_s": {"rev-vdW-DF2": [3.0, 4.7, 5.8], "r²SCAN+rVV10": [2.8, 4.5, 5.7], "optB88-vdW": [2.1, 3.9, 5.2], "RPBE": [0.2, 2.4, 3.9], "range": [2.8, 2.3, 1.9], "range_without_RPBE": [0.9, 0.8, 0.6]}}, "backward": {"rev-vdW-DF2_zero_point_change_to_the_top_eV": -0.03, "rev-vdW-DF2_prefactor_over_the_top_at_300_°C_per_s": "1.2e+13", "log10_rate_constant_per_s": {"rev-vdW-DF2": [-4.7, -1.6, 0.6], "r²SCAN+rVV10": [-4.7, -1.5, 0.7], "optB88-vdW": [-4.7, -1.6, 0.7], "RPBE": [-4.9, -1.8, 0.5], "range": [0.2, 0.3, 0.2], "range_without_RPBE": [0.0, 0.1, 0.1]}}}, "in_rev-vdW-DF2": {"apart": {"CHCHO*": "C to 3 Ni; O to 1 Ni", "C2H2*": "C to 3 Ni (×2)", "O*": "O to 3 Ni"}, "along_the_path": {"before": {"eV_against_the_top_on_the_structures_mesh": -0.93, "parting_C3–O5_Å": 1.28, "bonded": "C to 3 Ni; O to 1 Ni"}, "top": {"eV_against_the_top_on_the_structures_mesh": 0.0, "parting_C3–O5_Å": 1.77, "bonded": "C to 3 Ni; C to 2 Ni; O to 3 Ni"}, "after": {"eV_against_the_top_on_the_structures_mesh": -0.51, "parting_C3–O5_Å": 2.5, "bonded": "C to 3 Ni; C to 2 Ni; O to 3 Ni"}}, "at_the_top": {"bonds_to_the_slab_Å": {"C1–Ni(s)": [1.96, 1.99, 2.01], "C3–Ni(s)": [1.98, 2.06], "O5–Ni(s)": [1.9, 1.9, 2.0]}, "own_bonds_Å": {"C1–H2": 1.1, "C1–C3": 1.42, "C3–H4": 1.09, "C3–O5": 1.77}, "bader_charge_e": -1.1, "bader_charges_e": {"C1": -0.38, "H2": 0.08, "C3": -0.06, "H4": 0.1, "O5": -0.83}, "work_function_eV": {"clean": 5.33, "with_it": 4.91}, "d_band_centre_of_the_bonded_atoms_when_clean_eV": -1.46, "moment_of_the_cell_μB": {"clean": 41.45, "with_it": 40.25}, "largest_move_of_a_slab_atom_Å": 0.19, "wavenumbers_cm-1": "421i 217 252 276 320 416 440 497 692 845 977 1085 1134 2945 3050", "structure_Å": "C1 0.00 0.00 1.40; H2 0.61 0.30 2.28; C3 -1.09 -0.89 1.59; H4 -1.34 -1.41 2.52; O5 -2.55 0.08 1.32; Ni(s) 0.05 -1.43 0.06; Ni(s) -1.21 0.95 0.11; Ni(s) 1.24 0.79 0.06; Ni(s) -2.44 -1.40 0.12; Ni(s) -3.75 0.82 0.05"}}, "run_times": ["a search for a fragment's poses with the learned potential PET-MAD (69 atoms): 419 s on 16 vCPUs (AMD EPYC).", "a search for a step's saddles with the learned potential PET-MAD (69 atoms): 897 s on 16 vCPUs (AMD EPYC).", "rev-vdW-DF2 search for a saddle and its ends in our DFT code, with the learned potential PET-MAD choosing the steps (69 atoms): 1,337 s on 16 vCPUs (Intel Xeon).", "rev-vdW-DF2 relaxation of a slab in our DFT code (64 atoms): 78 s on 16 vCPUs (AMD EPYC).", "rev-vdW-DF2 single point on a slab in our DFT code, with a search for lower electronic states, 3 runs (64 to 69 atoms): 145 to 460 s each on 16 vCPUs (AMD EPYC, Intel Xeon).", "r²SCAN+rVV10 single point on a slab in our DFT code, with a search for lower electronic states, 2 runs (64 to 69 atoms): 511 to 550 s each on 16 vCPUs (Intel Xeon).", "optB88-vdW single point on a slab in our DFT code, with a search for lower electronic states, 2 runs (64 to 69 atoms): 158 to 200 s each on 16 vCPUs (AMD EPYC).", "RPBE single point on a slab in our DFT code, with a search for lower electronic states, 2 runs (64 to 69 atoms): 316 to 326 s each on 16 vCPUs (Intel Xeon).", "searches for saddles and their ends with a learned potential, and not DFT (69 atoms): 11 s on one shared H100.", "rev-vdW-DF2 force constants of an adsorbate by finite differences in our DFT code (69 atoms): 1,070 s on 16 vCPUs (Intel Xeon)."]}